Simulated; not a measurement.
{"fragment": "HCN", "formula": "CHN", "face": "Mo₃Si(110)", "about": "Part of a network of reactions for the thermal atomic layer deposition of Mo3Si on itself. The slab was cut from the crystal at rev-vdW-DF2's lattice (a = 4.891 Å), and is 6.7 Å thick, with its lowest 44% of atoms held and Si outermost. In rev-vdW-DF2 it had the lowest surface energy of 15 endings of 5 low-index faces that aren't polar, each in its smallest cell, at chemical potentials midway between those of the film's equilibria with its two neighbouring solids. In rev-vdW-DF2's tests of this slab with Cl, CO and an adatom, a finer k-mesh than the energies' moved an energy of adsorption by up to 0.008 eV (0.5%), a wider cell (where the site was the same) by 0.005 eV (0.3%), and more held layers by 0.05 eV (3.1%), where the percentages are of those energies' mean size.", "method": "Plane-wave PAW DFT. rev-vdW-DF2 made the structures and vibrations, from starts that learned potentials proposed, and r²SCAN+rVV10, optB88-vdW and RPBE are single points on those structures. optB88-vdW is close kin to rev-vdW-DF2, so their agreement shows little, and RPBE has no dispersion, so it binds large fragments too weakly. A star marks what is adsorbed. Each fragment is alone in its cell on a clean face, where a film that grows is crowded and rough. Energies are electronic, with no zero-point energy unless they say so. The slab is Mo48Si24, with its lowest 32 atoms held, in a cell of 1.35 nm² by 22.5 Å, with a dipole correction. Its k-mesh is 2×2 shifted for structures and 3×3 shifted for energies, which are extrapolated from a Gaussian smearing of 0.2 eV. Each energy had a search for lower electronic states. rev-vdW-DF2's also tested for a magnet, and the other methods have spin only where it found one. Free molecules and solids were relaxed in rev-vdW-DF2 too, in cells and meshes of their own, and each method has one cutoff for them and the slab. Atoms count as bonded within 1.22 times the sum of their covalent radii plus 0.1 Å, and hollows of different stacking aren't told apart. Wavenumbers are with the slab held still, so by the reduced mass the stretch of a bond to one of its atoms is too low, by up to about half where that atom is much the lighter.", "search": "The learned potential PET-MAD relaxed 40 starts, which were made by docking it at random sites. It then tried 16 changes to the lowest. Another learned potential relaxed 96 more starts. DFT relaxed 5 of the proposed structures.", "known_errors": ["Against 9 binding energies of H, O and small molecules on Ru, Rh and Ir, derived from measurements, the mean absolute error was 0.33 eV (29% of the mean size) in rev-vdW-DF2, 0.49 (43%) in r²SCAN+rVV10, 0.33 (29%) in optB88-vdW and 0.29 (25%) in RPBE. In rev-vdW-DF2, all of them were too strong. RPBE's error is mostly that of NH₃ and two alkanes, which it binds too weakly or not at all. In rev-vdW-DF2, 7 differences between them of over 0.2 eV (0.61 on average) were 25% off, and 100% had the right sign. So rev-vdW-DF2 missed our pass mark (0.2 eV and 25%, with differences under 50% off and 85% right in sign). Trends between faces are barely tested. No measured case had a halogen, a precursor or a large ligand, or was on Mo or a compound.", "A random 75 early fragments were searched again, about three times as hard and from another seed. In rev-vdW-DF2 that found a state over 0.1 eV lower (3% of a mean formation energy) in 6 of them, by at most 0.8 eV. The larger ones among them had had about 50 to 65 starts on PET-MAD, where later ones have 112."], "adsorption_energy_eV": {"reaction": "HCN(g) → HCN*", "rev-vdW-DF2": -1.54, "r²SCAN+rVV10": -1.59, "optB88-vdW": -1.44, "RPBE": -0.67, "range": "0.92 eV, 70% of their mean size (0.15 eV without RPBE)", "signs": "agree"}, "formation_energy_eV": {"reaction": "CH4(g) + NH3(g) → HCN* + 3 H2(g)", "rev-vdW-DF2": 1.67, "r²SCAN+rVV10": 2.0, "optB88-vdW": 1.66, "RPBE": 2.53, "range": "0.87 eV, 44% of their mean size (0.34 eV without RPBE)", "signs": "agree"}, "desorption": {"about": "Whole, by detailed balance with an ideal gas, assuming that every collision sticks with no barrier, on 15 sites a nm². It may react sooner. The adsorbate's atoms vibrate harmonically on a rigid slab, with imaginary modes and those under 50 cm⁻¹ raised to that, which understates the entropy of what is loosely bound.", "°C": [200, 300, 400], "rev-vdW-DF2_zero_point_change_on_adsorbing_eV": 0.07, "free_energy_of_adsorption_at_10_Pa_eV": {"rev-vdW-DF2": [-0.26, 0.0, 0.27], "r²SCAN+rVV10": [-0.31, -0.04, 0.22], "optB88-vdW": [-0.16, 0.11, 0.37], "RPBE": [0.61, 0.88, 1.14]}, "log10_rate_constant_per_s": {"rev-vdW-DF2": [1.4, 4.2, 6.1], "r²SCAN+rVV10": [0.9, 3.8, 5.8], "optB88-vdW": [2.5, 5.1, 6.9], "RPBE": [10.7, 11.9, 12.7], "range": [9.8, 8.1, 6.9], "range_without_RPBE": [1.6, 1.3, 1.1]}}, "in_rev-vdW-DF2": {"bonded": "C to 1 Mo and 1 Si; N to 2 Mo and 1 Si", "bonds_to_the_slab_Å": {"C1–Si(s)": [1.89], "C1–Mo(s)": [2.31], "N3–Si(s)": [1.81], "N3–Mo(s)": [2.19, 2.19]}, "own_bonds_Å": {"C1–H2": 1.11, "C1–N3": 1.4}, "bader_charge_e": -1.94, "bader_charges_e": {"C1": -0.47, "H2": 0.04, "N3": -1.5}, "work_function_eV": {"clean": 4.7, "with_it": 4.65}, "d_band_centre_of_the_bonded_atoms_when_clean_eV": -0.34, "largest_move_of_a_slab_atom_Å": 0.21, "wavenumbers_cm-1": "257 388 438 541 592 735 1060 1201 2859", "poses_and_their_eV_above_it_on_the_structures_mesh": [["C to 1 Mo and 1 Si; N to 2 Mo and 1 Si", 0.0], ["C to 1 Mo and 1 Si; N to 2 Mo and 1 Si", 0.03], ["C to 1 Mo and 1 Si; N to 2 Mo and 1 Si", 0.11], ["C to 2 Mo and 1 Si; N to 1 Mo and 1 Si", 0.22], ["C to 1 Mo; N to 1 Mo and 1 Si", 0.27]], "structure_Å": "C1 0.00 0.00 0.77; H2 -0.91 0.23 1.36; N3 0.80 1.12 0.50; Mo(s) 0.17 0.46 -1.49; Si(s) 0.29 -1.76 0.14; Mo(s) 2.63 1.66 -0.57; Si(s) 0.15 2.76 0.09"}, "run_times": ["a search for a fragment's poses with the learned potential PET-MAD (75 atoms): 128 s on 16 vCPUs (Intel Xeon).", "relaxations with a learned potential, and not DFT (75 atoms): 5 s on one shared H100.", "rev-vdW-DF2 relaxation of a slab, 6 runs (72 to 75 atoms): 31 to 307 s each on 16 vCPUs (AMD EPYC, Intel Xeon).", "rev-vdW-DF2 single point on a slab, with a search for lower electronic states, 3 runs (72 to 75 atoms): 19 to 470 s each on 16 vCPUs (AMD EPYC).", "r²SCAN+rVV10 single point on a slab, with a search for lower electronic states, 2 runs (72 to 75 atoms): 95 to 222 s each on 16 vCPUs (AMD EPYC, Intel Xeon).", "optB88-vdW single point on a slab, with a search for lower electronic states, 2 runs (72 to 75 atoms): 30 to 96 s each on 16 vCPUs (AMD EPYC, Intel Xeon).", "RPBE single point on a slab, with a search for lower electronic states, 2 runs (72 to 75 atoms): 39 to 100 s each on 16 vCPUs (AMD EPYC, Intel Xeon).", "rev-vdW-DF2 force constants of an adsorbate by finite differences in the DFT code (75 atoms): 359 s on 16 vCPUs (Intel Xeon)."]}